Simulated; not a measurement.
{"material": "amorphous SiO₂/largely crystalline HfO₂ with an oxide layer of 75% Te and 25% Dy", "family": "dipole layers between amorphous silica and largely crystalline hafnia", "design": {"dopant": "Te", "codopant": "Dy", "share": 25}, "added_cations_1e14_per_cm2": {"Dy": 1.81, "Te": 5.44}, "method": "Learned potentials made this structure. NEP89 quenched the two films, and PET-MAD relaxed them, and then, with every mass set to 25 u, melted the middle of the stack at 5000 K, held it at 3200 K for 4.5 ps, cooled it to 1400 K in 9 ps and then to 100 K, and relaxed it. r²SCAN in our DFT code at 500 eV (PAW, Γ point, dipole correction) then relaxed it for up to 12 steps, towards 0.12 eV/Å. Atoms tagged 0 stayed where the potentials put them, and those tagged 2 moved as one body. The undoped stacks' and crystalline oxides' values were calculated beforehand in our DFT code, with the same PAW files. A threshold shift is the vacuum step of a blank, which is the same stack with a layer of HfO₂, less this stack's. The learned potential is poor for open 4f shells, so it melted Y in place of Dy, and only the DFT relaxation tells the two apart. There Dy is trivalent, with its 4f electrons held in the core, so their levels are left out of the gap.", "check_against_measurements": "This method missed its check: for six elements, differences between mean shifts were 0.32 V off, where 0.25 was allowed and predicting no change gives 0.44. That supports a large change's direction, and not its size. The other quantities are unchecked. Measured with Dy alone, in other stacks: about −0.25 V from a 1 nm cap, of which an unknown share reached the interface (Van Elshocht et al., Journal of Vacuum Science and Technology B 27, 209, 2009). No measured shift was compared for Te.", "limits": "There is no silicon channel, gate metal or fixed charge, and the layer was put at the interface by hand. The potentials have no explicit long-range electrostatics. PET-MAD's energies favour large dipoles more than r²SCAN's do, so it probably exaggerates differences between layers. The slab's free faces can set its gap. The melt's height is fixed by an assumed volume for each oxide, which the added thickness mostly repeats.", "note": "This is one small glass. Its step scatters from glass to glass by 0.6 to 1.2 V, depending on the layer, so only the mean of many is a prediction. A state's shares are as our DFT code divides it among the atoms, and another division would give other shares.", "caution": "Some of these results are doubtful; see the notes after them.", "zero_of_the_shifts": "The blank only adds HfO₂ to HfO₂, which should shift nothing, yet its vacuum step lies 0.26 ± 0.05 V from that of the stack with no layer, for an unknown cause. So the zero of these shifts is unsure by about that much, and those from the blank were mostly more negative than the measured ones.", "threshold_shift_of_all_cells_V": {"mean": -0.775, "standard_error": 0.076, "cells": 127, "mean_from_the_stack_with_no_layer": -0.503}, "r2SCAN": {"vacuum_step_hafnia_less_silica_eV": 0.003, "slab_gap_eV": 2.427, "highest_filled_state_shares": {"O": 0.93, "Si": 0.0, "Hf": 0.06, "Te": 0.01, "Dy": 0.0}, "lowest_empty_state_shares": {"O": 0.43, "Si": 0.05, "Hf": 0.0, "Te": 0.53, "Dy": 0.0}, "threshold_shift_V": -1.78, "largest_force_left_eV_per_angstrom": 0.075, "dopants": {"Dy": {"effective_coordination_number": 5.13, "oxygen_bond_angstrom": 2.229, "share_of_its_oxygens_on_Si": 0.3, "share_of_its_oxygens_on_Hf": 0.7}, "Te": {"effective_coordination_number": 3.49, "oxygen_bond_angstrom": 1.938, "share_of_its_oxygens_on_Si": 0.48, "share_of_its_oxygens_on_Hf": 0.52}}, "Si_O_Si_bridges": 38, "oxygens_on_one_Si": 20, "O_O_bonds": 0}, "structure_from_the_learned_potentials": {"cell_angstrom": [10.5, 10.5, 30.0], "elements": "O O Si O Si Si Si O O O O Si O O O O O O O Si O Si O Si O Si Si O O Si O Si O O O O O Si O O Si O Si Si O O Si O O O O Si Si O O O Si O Si O O O O O O O O Si O Si Si O O O O O Hf O O Hf Hf Hf O O Hf O O O O O Hf O O Hf Hf Hf Hf O O O O O Hf O Hf O O O Hf O O O O O O O Hf Hf Hf Hf Hf O Hf Hf O O O O O O Hf O O Hf O O O Hf O O Hf O O O Te Te O O O O O O O O O Dy Te Te Te O O O O O Te Dy O", "tags": "10101110010010010110101010010010010000111011101000000100111001110110001011212111111121122221121212111121122121122222111111212111111121111221111111111111111111111111111", "positions_angstrom": [[3.638, 1.306, 9.897], [4.858, 1.587, 7.518], [5.061, 6.999, 9.371], [4.294, 5.002, 6.596], [0.159, 1.85, 11.006], [6.462, 4.314, 14.162], [1.762, 4.514, 17.205], [9.667, 4.363, 6.001], [8.791, 8.791, 8.144], [1.013, 0.607, 10.376], [9.619, 6.216, 7.664], [8.195, 3.984, 6.622], [4.364, 6.406, 10.71], [8.882, 0.385, 5.05], [7.023, 5.058, 6.265], [10.08, 2.826, 9.885], [2.601, 3.229, 5.785], [5.185, 3.45, 14.767], [7.561, 2.976, 10.616], [2.325, 1.642, 5.886], [2.862, 0.675, 12.411], [7.65, 1.052, 5.895], [2.944, 8.446, 11.898], [9.894, 7.629, 8.4], [5.886, 6.206, 17.379], [5.708, 5.776, 6.853], [1.197, 8.036, 6.125], [7.002, 3.084, 17.071], [0.794, 8.129, 7.722], [0.125, 5.529, 6.57], [5.913, 8.308, 9.861], [8.999, 10.402, 8.15], [2.305, 1.253, 7.489], [9.638, 7.792, 15.382], [0.942, 1.291, 5.143], [7.701, 0.554, 7.447], [5.988, 5.991, 8.441], [3.509, 1.893, 8.396], [7.375, 9.799, 11.541], [7.733, 7.197, 11.318], [4.03, 7.25, 12.125], [0.524, 9.231, 5.272], [6.622, 8.351, 11.338], [6.75, 6.547, 16.082], [1.125, 2.654, 11.991], [8.339, 3.732, 8.218], [2.523, 2.277, 12.729], [3.242, 3.494, 8.405], [4.696, 9.592, 6.962], [5.389, 7.23, 6.192], [7.774, 2.646, 5.842], [4.857, 0.524, 6.26], [4.173, 8.086, 6.869], [9.061, 5.093, 10.6], [3.883, 7.493, 8.363], [3.593, 0.827, 5.277], [8.723, 3.729, 9.795], [10.048, 9.688, 19.854], [9.224, 6.604, 11.161], [1.544, 5.079, 7.23], [6.196, 0.616, 5.362], [9.409, 1.184, 11.924], [6.219, 4.498, 12.546], [10.062, 7.338, 9.971], [0.556, 6.672, 5.504], [9.013, 0.26, 9.7], [9.891, 6.746, 12.665], [10.387, 0.167, 5.63], [2.803, 8.039, 6.008], [2.924, 4.26, 7.0], [8.91, 10.239, 11.219], [10.269, 0.291, 7.24], [5.049, 2.837, 21.736], [8.622, 1.236, 22.079], [6.11, 4.567, 23.127], [5.214, 1.453, 18.281], [1.835, 6.313, 24.104], [5.102, 6.366, 21.63], [8.277, 5.765, 16.077], [1.819, 6.241, 20.131], [5.542, 6.492, 19.352], [8.83, 3.618, 16.488], [6.17, 5.786, 14.749], [8.553, 8.009, 22.109], [9.52, 1.064, 23.881], [8.385, 3.075, 19.79], [2.602, 2.814, 22.244], [6.109, 1.066, 23.134], [8.306, 2.814, 24.228], [3.165, 8.065, 24.065], [6.998, 6.319, 22.508], [4.745, 9.299, 17.979], [7.039, 0.496, 15.498], [1.836, 9.81, 24.107], [3.755, 8.053, 21.931], [6.999, 2.815, 22.509], [1.972, 2.898, 20.161], [8.304, 6.309, 24.224], [7.603, 6.252, 20.472], [2.351, 2.728, 14.266], [6.569, 8.215, 19.399], [9.723, 2.075, 15.262], [9.522, 4.565, 23.869], [10.217, 10.135, 16.495], [8.212, 9.504, 16.331], [3.161, 1.062, 24.055], [0.084, 2.806, 23.165], [9.07, 4.98, 18.167], [6.999, 9.816, 22.512], [8.486, 4.482, 22.122], [2.608, 6.269, 22.222], [8.304, 9.81, 24.234], [0.083, 6.312, 23.168], [0.083, 9.81, 23.177], [6.108, 8.066, 23.136], [0.796, 4.56, 24.941], [4.107, 4.58, 22.216], [4.073, 1.094, 22.211], [6.018, 10.23, 19.321], [9.226, 4.897, 20.207], [6.447, 2.918, 18.999], [9.677, 2.07, 17.812], [9.521, 8.065, 23.877], [8.62, 8.128, 19.973], [3.163, 4.566, 24.053], [1.991, 10.072, 18.331], [3.049, 1.129, 20.358], [2.631, 9.954, 22.242], [7.733, 10.477, 18.176], [0.427, 1.494, 20.355], [3.492, 4.434, 14.253], [5.054, 9.808, 21.33], [0.795, 1.065, 24.95], [8.924, 0.997, 19.985], [3.732, 7.202, 19.766], [0.621, 4.435, 20.561], [1.735, 5.832, 18.15], [1.834, 2.812, 24.102], [0.794, 8.059, 24.949], [7.72, 9.867, 20.66], [1.503, 10.142, 20.306], [10.203, 6.754, 19.879], [3.137, 4.572, 20.379], [5.703, 4.53, 19.655], [10.275, 8.466, 13.647], [3.15, 9.289, 17.05], [8.714, 7.933, 17.836], [6.702, 1.454, 20.364], [3.566, 6.173, 13.234], [6.24, 1.76, 12.658], [7.838, 3.569, 14.531], [6.884, 8.112, 15.818], [1.85, 8.218, 20.811], [0.326, 4.387, 16.379], [5.474, 8.031, 12.433], [8.107, 1.37, 13.836], [5.747, 3.018, 11.39], [9.826, 6.556, 17.09], [2.699, 10.205, 10.758], [2.898, 4.764, 16.065], [3.715, 3.31, 12.324], [3.484, 0.291, 15.991], [8.882, 9.736, 14.084], [9.969, 9.171, 11.735], [0.444, 1.344, 16.588], [5.308, 1.579, 16.165], [1.988, 3.184, 18.12]]}, "structure_after_r2SCAN": {"cell_angstrom": [10.5, 10.5, 30.0], "elements": "O O Si O Si Si Si O O O O Si O O O O O O O Si O Si O Si O Si Si O O Si O Si O O O O O Si O O Si O Si Si O O Si O O O O Si Si O O O Si O Si O O O O O O O O Si O Si Si O O O O O Hf O O Hf Hf Hf O O Hf O O O O O Hf O O Hf Hf Hf Hf O O O O O Hf O Hf O O O Hf O O O O O O O Hf Hf Hf Hf Hf O Hf Hf O O O O O O Hf O O Hf O O O Hf O O Hf O O O Te Te O O O O O O O O O Dy Te Te Te O O O O O Te Dy O", "tags": "10101110010010010110101010010010010000111011101000000100111001110110001011212111111121122221121212111121122121122222111111212111111121111221111111111111111111111111111", "positions_angstrom": [[3.672, 1.322, 9.89], [4.858, 1.587, 7.518], [5.075, 7.017, 9.368], [4.294, 5.002, 6.596], [0.237, 1.856, 10.994], [6.606, 4.374, 14.094], [1.943, 4.543, 17.152], [9.667, 4.363, 6.001], [8.791, 8.791, 8.144], [1.066, 0.587, 10.374], [9.619, 6.216, 7.664], [8.195, 3.984, 6.622], [4.391, 6.434, 10.709], [8.882, 0.385, 5.05], [7.023, 5.058, 6.265], [10.159, 2.842, 9.872], [2.601, 3.229, 5.785], [5.347, 3.501, 14.722], [7.651, 2.946, 10.626], [2.325, 1.642, 5.886], [2.955, 0.682, 12.382], [7.65, 1.052, 5.895], [2.991, 8.49, 11.904], [9.894, 7.629, 8.4], [6.083, 6.248, 17.317], [5.708, 5.776, 6.853], [1.197, 8.036, 6.125], [7.212, 3.145, 16.976], [0.794, 8.129, 7.722], [0.125, 5.529, 6.57], [5.935, 8.328, 9.833], [8.999, 10.402, 8.15], [2.305, 1.253, 7.489], [9.774, 7.836, 15.291], [0.942, 1.291, 5.143], [7.701, 0.554, 7.447], [5.988, 5.991, 8.441], [3.509, 1.893, 8.396], [7.415, 9.822, 11.499], [7.763, 7.211, 11.265], [4.082, 7.288, 12.12], [0.524, 9.231, 5.272], [6.664, 8.376, 11.307], [6.934, 6.596, 16.015], [1.22, 2.646, 11.975], [8.339, 3.732, 8.218], [2.628, 2.285, 12.706], [3.242, 3.494, 8.405], [4.696, 9.592, 6.962], [5.389, 7.23, 6.192], [7.774, 2.646, 5.842], [4.857, 0.524, 6.26], [4.173, 8.086, 6.869], [9.092, 5.098, 10.585], [3.883, 7.493, 8.363], [3.593, 0.827, 5.277], [8.782, 3.724, 9.791], [10.259, 9.755, 19.797], [9.259, 6.613, 11.154], [1.544, 5.079, 7.23], [6.196, 0.616, 5.362], [9.488, 1.192, 11.898], [6.294, 4.519, 12.479], [10.101, 7.326, 9.954], [0.556, 6.672, 5.504], [9.048, 0.294, 9.682], [9.921, 6.772, 12.644], [10.387, 0.167, 5.63], [2.803, 8.039, 6.008], [2.924, 4.26, 7.0], [8.956, 10.257, 11.2], [10.269, 0.291, 7.24], [5.261, 2.904, 21.677], [8.836, 1.307, 22.012], [6.322, 4.637, 23.058], [5.431, 1.526, 18.227], [2.047, 6.384, 24.035], [5.32, 6.441, 21.548], [8.456, 5.825, 16.006], [2.036, 6.307, 20.059], [5.759, 6.546, 19.298], [9.016, 3.692, 16.381], [6.336, 5.85, 14.674], [8.756, 8.083, 22.04], [9.732, 1.135, 23.812], [8.626, 3.142, 19.677], [2.82, 2.879, 22.177], [6.32, 1.137, 23.065], [8.518, 2.885, 24.159], [3.376, 8.135, 23.996], [7.21, 6.39, 22.44], [4.954, 9.382, 17.926], [7.172, 0.553, 15.478], [2.047, 9.881, 24.038], [3.963, 8.118, 21.887], [7.21, 2.886, 22.44], [2.186, 2.958, 20.104], [8.516, 6.379, 24.155], [7.822, 6.313, 20.408], [2.499, 2.727, 14.247], [6.771, 8.278, 19.363], [9.877, 2.12, 15.144], [9.734, 4.635, 23.8], [10.367, 10.183, 16.379], [8.353, 9.57, 16.302], [3.372, 1.133, 23.986], [0.295, 2.877, 23.096], [9.286, 5.053, 18.081], [7.21, 9.887, 22.443], [8.699, 4.536, 22.046], [2.832, 6.34, 22.153], [8.515, 9.881, 24.166], [0.294, 6.383, 23.099], [0.294, 9.881, 23.108], [6.319, 8.137, 23.067], [1.007, 4.63, 24.872], [4.319, 4.648, 22.15], [4.282, 1.173, 22.153], [6.209, 10.299, 19.29], [9.443, 4.953, 20.138], [6.681, 2.986, 18.914], [9.876, 2.118, 17.688], [9.732, 8.135, 23.808], [8.826, 8.202, 19.911], [3.374, 4.637, 23.984], [2.198, 10.065, 18.266], [3.261, 1.187, 20.285], [2.853, 10.013, 22.179], [7.931, 10.517, 18.118], [0.642, 1.562, 20.292], [3.64, 4.45, 14.213], [5.276, 9.889, 21.256], [1.007, 1.135, 24.882], [9.152, 1.068, 19.931], [3.937, 7.237, 19.667], [0.834, 4.501, 20.51], [1.92, 5.862, 18.087], [2.046, 2.882, 24.033], [1.006, 8.13, 24.88], [7.931, 9.946, 20.594], [1.717, 10.201, 20.243], [10.403, 6.812, 19.783], [3.357, 4.629, 20.306], [5.952, 4.582, 19.603], [10.354, 8.504, 13.591], [3.367, 9.29, 17.009], [8.895, 7.972, 17.769], [6.932, 1.544, 20.304], [3.631, 6.215, 13.23], [6.3, 1.779, 12.628], [7.997, 3.644, 14.419], [7.048, 8.166, 15.762], [2.071, 8.28, 20.739], [0.529, 4.42, 16.295], [5.52, 8.07, 12.405], [8.201, 1.416, 13.808], [5.828, 3.024, 11.361], [10.012, 6.615, 17.037], [2.758, 10.211, 10.748], [3.092, 4.782, 16.017], [3.808, 3.322, 12.272], [3.671, 0.28, 15.936], [8.982, 9.788, 13.994], [10.004, 9.166, 11.663], [0.6, 1.382, 16.454], [5.431, 1.625, 16.126], [2.18, 3.212, 18.051]]}, "notes_on_the_results": {"known_limit": "Where our DFT code holds a lanthanide's 4f shell in the core, it uses pslibrary's PAW files with an added f projector. That projector was set by agreement with VASP, so a repeat in VASP isn't wholly independent. "}, "run_times": ["melt and quench of 2 cells with the learned potential PET-MAD, 64 runs (167 atoms): 2,079 to 9,464 s each on 4 vCPUs (AMD EPYC, Intel Xeon).", "r²SCAN relaxation in our DFT code, 127 runs (167 atoms): 166 to 764 s each on 16 vCPUs (AMD EPYC, Intel Xeon).", "HSE06 single point in our DFT code, 4 runs (167 atoms): 463 to 773 s each on 16 vCPUs (AMD EPYC)."]}